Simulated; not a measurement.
{"formula": "NiSc7Cl12", "space_group": "R-3", "property": "surface energy and band edges", "of": {"face": "(1 0 -1 0)", "termination": "Cl, with Cl at 0.95 Å, Cl at 1.54 Å, half a plane of Sc at 1.65 Å, ScCl at 2.13 Å, Cl at 2.62 Å, ScCl at 3.03 Å and NiSc at 3.56 Å beneath it as cut"}, "method": {"name": "r²SCAN on a slab, with HSE06 for the band edges that are marked so", "program": "dft", "known_error": "Magnets with a gap are untested, and on ten faces of other crystals ionisation energies were on average 0.8 eV too low in r²SCAN and 0.4 eV off in HSE06, and up to 1.7 and 1.1 too low."}, "notes": ["The slab was started in the crystal's magnetic order, and no other was tried at the face.", "The moments are sizes, for each element's outermost atoms, however deep those lie. Each is within a sphere whose radius is about 0.4 of its atom's shortest bond, so a change in that bond at the face changes the value by that alone.", "The cut isn't flat, but goes round some atoms.", "The cut breaks 6.6 Sc–Cl (2.73 Å) bonds per nm², for the two new faces together.", "The slab's atoms weren't shaken in DFT, so any distortion that orders the orbitals at the face may have been missed. In our tests with a U on six faces whose ions have a choice of orbitals, shaking lowered two surface energies, by 12 and 23%.", "The slab is bare and stoichiometric. A learned potential (PET-OMat) chose its cut and starting positions, from which r²SCAN relaxed it, with its middle held. A reconstruction may have been missed.", "The remaining notes are on the crystal's structure and ground state.", "r²SCAN can choose the wrong magnetic order, or give one to a crystal that really has none."], "caution": "Some of these results are doubtful; see the notes after them.", "values": {"surface_energy_J_per_m2": 0.24, "ionisation_energy_eV": 3.81, "electron_affinity_eV": 3.56, "ionisation_energy_hse06_eV": 4.14, "electron_affinity_hse06_eV": 3.18, "gap_at_face_eV": 0.25, "tensile_surface_stress_averaged_over_directions_N_per_m": -0.1, "outer_atoms_move_out_from_slab_middle_A": {"Cl": -0.07}, "moment_within_spheres_of_topmost_atoms_μB": {"Sc": 0.01}, "their_moment_within_spheres_in_the_crystal_μB": {"Sc": 0.02}}, "structure": {"cell": {"a": 13.258, "c": 9.09}, "sites": [["Ni", "3a", 0, 0, 0], ["Sc", "3b", 0, 0, 0.5], ["Sc", "18f", 0.0439, 0.1662, 0.8481], ["Cl", "18f", 0.0233, 0.5844, 0.6584], ["Cl", "18f", 0.0487, 0.1763, 0.3357]], "relaxed_in": "r²SCAN", "starting_structure": "a calculated one from the Open Quantum Materials Database", "slab": {"atoms": 100, "thickness_A": 19.1, "surface_cell": {"a": 9.09, "b": 13.26, "gamma": 90.0}}}, "ground_state": {"method": "r²SCAN", "program": "dft", "energy_above_hull_meV_per_atom": 0, "magnetic_order": "ferromagnetic", "kind_of_order_is_decided_in_this_method": false}, "notes_on_the_results": {"notes": ["The band edges in HSE06 rest on its gap for the crystal, of 0.96 eV. If this gap lies between the filled and the empty d levels of Ni, HSE06 may overstate it, since in pyrite it sets such levels over 1 eV farther apart than GW does (Zhang and Jiang, 2021, Front. Chem. 9, 747972).", "The remaining notes are on the crystal's structure and ground state.", "The magnetic order is undecided, since the lowest states are too close to rank with confidence. The spins lie 8.2 Å or more apart and hardly couple, so they would be paramagnetic at all but the lowest temperatures.", "Without a U, the gap in r²SCAN of a compound with moments on an open d shell can be several times too narrow."]}, "run_times": {"this_property": ["The learned potential PET-OMat, first guess at the structure, which DFT may not use (20 atoms): 10 s on 4 vCPUs (AMD EPYC).", "The learned potential PET-OMat, screening and relaxations of candidate slabs, 4 runs: from 61 s (at most 96 atoms, 1 face) to 5.4 min (at most 200 atoms, 3 faces) on 16 vCPUs (Intel Xeon), summing to 11 min.", "r²SCAN relaxation in a fixed cell, 7 runs (spin-polarised, cell with vacuum): from 39 s (60 atoms, 9 k-points, 2 steps) to 7.3 min (80 atoms, 6 k-points, 8 steps) on 16 vCPUs, summing to 29 min.", "r²SCAN single point, 14 runs (spin-polarised): from 32 s (40 atoms, 4 k-points, cell with vacuum) to 12 min (120 atoms, 21 k-points, cell with vacuum) on 16 vCPUs, summing to 61 min.", "r²SCAN single point (120 atoms, 21 k-points, spin-polarised, cell with vacuum): 46 min on 32 vCPUs (Intel Xeon).", "r²SCAN single point with band energies, 4 runs (spin-polarised): from 16 s (20 atoms, 54 k-points, bands at 1 k-point) to 14 min (120 atoms, 21 k-points, bands at 11 k-points, cell with vacuum) on 16 vCPUs (Intel Xeon), summing to 25 min.", "r²SCAN single point with band energies (20 atoms, 3×3×3 k-mesh, bands at 1 k-point, spin-polarised): 31 s on 4 vCPUs (Intel Xeon).", "HSE06 single point with band energies (20 atoms, 3×3×3 k-mesh, bands at 3 k-points, spin-polarised): 2.2 min on 16 vCPUs (Intel Xeon).", "PBEsol+U single point (20 atoms, 2×2×2 k-mesh, spin-polarised): 15 s on 4 vCPUs (AMD EPYC).", "HSE06 single point (20 atoms, 3×3×3 k-mesh, spin-polarised): 3.2 min on 16 vCPUs (AMD EPYC).", "HSE06 single point, 2 runs (4 k-points, spin-polarised, cell with vacuum): 6.1 min (40 atoms) and 16 min (60 atoms) on 16 vCPUs (Intel Xeon).", "HSE06 single point (80 atoms, 3 k-points, spin-polarised, cell with vacuum): 22 min on 32 vCPUs (Intel Xeon).", "Together these used 77 vCPU-hours.", "These runs were for 4 cuts of its faces together."]}}